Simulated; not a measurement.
{"formula": "Ca4SiP", "space_group": "I4_1/amd", "property": "electric field gradients and quadrupole couplings", "method": {"name": "r²SCAN", "program": "dft", "known_error": "In our tests on 74 crystals, 83 quadrupole couplings of various elements lay typically 10% from the measured ones, and within 25% four times in five, though small ones can be far off."}, "notes": ["The gradients are for atoms at rest. Vzz is the tensor's principal value of largest size. A coupling is the size of eQVzz/h, for the isotope's tabulated quadrupole moment Q (Stone, IAEA, INDC(NDS)-0833, 2021)."], "caution": "Some of these results are doubtful; see the notes after them.", "values": {"sites": {"Ca": {"Vzz_1e21_V_per_m2": -1.0, "asymmetry": 0.66, "Vzz_axis": "at 35° to its shortest bond (to Si)", "isotope": "43Ca", "quadrupole_coupling_size_MHz": 0.985, "highest_NQR_line_MHz": 0.201}, "Si": {"Vzz_1e21_V_per_m2": -0.23, "asymmetry": 0.0}, "P": {"Vzz_1e21_V_per_m2": 0.22, "asymmetry": 0.0}}}, "structure": {"origin_choice": 2, "cell": {"a": 6.976, "c": 13.972}, "sites": [["Ca", "16f", 0.2503, 0, 0], ["Si", "4a", 0, 0.75, 0.125], ["P", "4b", 0, 0.25, 0.375]], "relaxed_in": "r²SCAN", "starting_structure": "a calculated one from the Alexandria database"}, "ground_state": {"method": "r²SCAN", "program": "dft", "energy_above_hull_meV_per_atom": 18, "magnetic_order": "none"}, "notes_on_the_results": {"notes": ["At Si and P, a coarser mesh of k-points may change the gradient by up to a quarter, or by 0.04 × 10²¹ V/m² where it is small."]}, "run_times": {"this_property": ["r²SCAN single point with electric field gradients (12 atoms, 600 k-points): 6 s on 16 vCPUs (AMD EPYC).", "r²SCAN single point with electric field gradients (12 atoms, 245 k-points): 15 s on 4 vCPUs (Intel Xeon).", "Together these used 2.6 vCPU-minutes."]}}